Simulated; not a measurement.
{"series": "the reactions of one O vacancy (at O193, a vacancy of O) in a stack of amorphous Al₂O₃ on bixbyite In₂O₃(001), by the reagent", "what_changes": "the reagent", "about": "These values are gathered from the members' own records, and the series may have further members that aren't given here. A pair of members is compared in the methods that have both. The methods disagree on it if two put it in opposite orders, each by more than any stated margin, and it's otherwise too close to tell if one is within that margin. Signs are counted likewise. A percentage is null where the mean size is within the margin. Agreement between methods doesn't show that they're right.", "quantities": [{"quantity": "the barrier from the start, in eV", "methods_and_checks": ["Plane-wave PAW DFT, with waves that fade out about a cutoff of 510 eV and end at 561, the one k-point (¼, ¼, ¼) and 0.01 eV of Gaussian smearing. A learned potential proposed each route, and r²SCAN and HSE06 each relaxed its ends and its elastic band, unless a member's note says otherwise. The other hybrids are single points on HSE06's path, and the other functionals on r²SCAN's. Each member has its own lowest route, so the partner atoms can differ, as well as what the series changes. A route has a start and an end. Each is this route's own local minimum, with the reactants or the products side by side, and their lowest form can lie well under it. Against 10 measured activation energies of H₂'s reaction with dangling bonds and of the H's loss, with zero-point terms, HSE06 was 0.35 eV off on average (16% of their size). That missed our marks, but beat predicting no change between like cases. The others' mean misses were: HISS 0.36 eV (17%), r²SCAN 0.39 eV (18%). At the Si and Ge of a channel, its barriers counted from H₂ in the gas were on average 0.33 eV too low (21%), and its energies to free an H atom 0.48 eV too high (18%). Some of the measured barriers count from H₂ dissolved in the oxide, which could move that first error by 0.1 eV (6%) either way. Those are all in Si, SiGe, SiC or SiO₂, and no other material's, passivant's or step's energy was checked. On amorphous Al₂O₃ on bixbyite In₂O₃(001): The disorder of so small a cell leaves a built-in field of about 0.5 V/nm in the film, in HSE06, which shifts its levels with depth."], "members": [{"member": "H that leaves", "note": "The step is H in the O vacancy → the vacancy + H on a nearby anion, in a cell of charge +1. In HSE06 and r²SCAN an atom over 5 Å away moves by over 0.4 Å between the ends, so the energies may include a change in the stack itself. The two paths differ in whether In48–O206, O114–Al143, In3–O212 and Al133–O230 change, so some of the functionals' spread may come from that.", "HSE06": 1.46, "HISS": 1.5, "r²SCAN": 1.6}, {"member": "a proton that strips its H", "note": "The step is H in the O vacancy + H on a nearby anion → the vacancy + H₂, in a cell of charge +2. In r²SCAN another route's start, with the reactants placed otherwise, lies 0.09 eV under this one's, so the barrier from there is that much higher. The two paths differ in whether Al156–O206 changes, so some of the functionals' spread may come from that.", "HSE06": 0.76, "HISS": 0.82, "r²SCAN": 0.63}], "agreement": {"margin": 0.05, "all methods": {"on_each_member's_sign": {"agree": 2, "disagree": 0}, "on_each_pair's_order": {"agree": 1, "disagree": 0}}, "HISS against HSE06": {"on_each_member's_sign": {"agree": 2, "disagree": 0}, "on_each_pair's_order": {"agree": 1, "disagree": 0}, "mean_difference": 0.05, "mean_absolute_difference_as_percent_of_the_mean_size": 4.5, "mean_absolute_difference_in_changes_between_members_as_percent_of_their_mean_size": 2.9}, "r²SCAN against HSE06": {"on_each_member's_sign": {"agree": 2, "disagree": 0}, "on_each_pair's_order": {"agree": 1, "disagree": 0}, "mean_difference": 0.005, "mean_absolute_difference_as_percent_of_the_mean_size": 12.2, "mean_absolute_difference_in_changes_between_members_as_percent_of_their_mean_size": 38.6}}}, {"quantity": "the reverse barrier, in eV", "methods_and_checks": [{"for": ["H that leaves", "a proton that strips its H"], "about": "Plane-wave PAW DFT, with waves that fade out about a cutoff of 510 eV and end at 561, the one k-point (¼, ¼, ¼) and 0.01 eV of Gaussian smearing. A learned potential proposed each route, and r²SCAN and HSE06 each relaxed its ends and its elastic band, unless a member's note says otherwise. The other hybrids are single points on HSE06's path, and the other functionals on r²SCAN's. Each member has its own lowest route, so the partner atoms can differ, as well as what the series changes. A route has a start and an end. Each is this route's own local minimum, with the reactants or the products side by side, and their lowest form can lie well under it. Against 10 measured activation energies of H₂'s reaction with dangling bonds and of the H's loss, with zero-point terms, HSE06 was 0.35 eV off on average (16% of their size). That missed our marks, but beat predicting no change between like cases. The others' mean misses were: HISS 0.36 eV (17%), r²SCAN 0.39 eV (18%). At the Si and Ge of a channel, its barriers counted from H₂ in the gas were on average 0.33 eV too low (21%), and its energies to free an H atom 0.48 eV too high (18%). Some of the measured barriers count from H₂ dissolved in the oxide, which could move that first error by 0.1 eV (6%) either way. Those are all in Si, SiGe, SiC or SiO₂, and no other material's, passivant's or step's energy was checked. On amorphous Al₂O₃ on bixbyite In₂O₃(001): The disorder of so small a cell leaves a built-in field of about 0.5 V/nm in the film, in HSE06, which shifts its levels with depth."}, {"for": ["H₂"], "about": "Plane-wave PAW DFT, with waves that fade out about a cutoff of 510 eV and end at 561, the one k-point (¼, ¼, ¼) and 0.01 eV of Gaussian smearing. A learned potential proposed each route, and r²SCAN and HSE06 each relaxed its ends and its elastic band, unless a member's note says otherwise. The other hybrids are single points on HSE06's path, and the other functionals on r²SCAN's. Each member has its own lowest route, so the partner atoms can differ, as well as what the series changes. A route has a start and an end. Each is this route's own local minimum, with the reactants or the products side by side, and their lowest form can lie well under it. A site alone was relaxed once from the clean stack's structure, with no search for lower forms. Against 10 measured activation energies of H₂'s reaction with dangling bonds and of the H's loss, with zero-point terms, HSE06 was 0.35 eV off on average (16% of their size). That missed our marks, but beat predicting no change between like cases. The others' mean misses were: HISS 0.36 eV (17%), r²SCAN 0.39 eV (18%). At the Si and Ge of a channel, its barriers counted from H₂ in the gas were on average 0.33 eV too low (21%), and its energies to free an H atom 0.48 eV too high (18%). Some of the measured barriers count from H₂ dissolved in the oxide, which could move that first error by 0.1 eV (6%) either way. Those are all in Si, SiGe, SiC or SiO₂, and no other material's, passivant's or step's energy was checked. On amorphous Al₂O₃ on bixbyite In₂O₃(001): The disorder of so small a cell leaves a built-in field of about 0.5 V/nm in the film, in HSE06, which shifts its levels with depth."}], "members": [{"member": "H that leaves", "note": "The step is H in the O vacancy → the vacancy + H on a nearby anion, in a cell of charge +1. In HSE06 and r²SCAN an atom over 5 Å away moves by over 0.4 Å between the ends, so the energies may include a change in the stack itself. The two paths differ in whether In48–O206, O114–Al143, In3–O212 and Al133–O230 change, so some of the functionals' spread may come from that.", "HSE06": 0.54, "HISS": 0.52, "r²SCAN": 0.48}, {"member": "H₂", "note": "The step is the O vacancy + H₂ → 2 H on its cations. In HSE06 and r²SCAN the program warned that an end may lie above its minimum, which would make the barrier from it too low. In HSE06 the path passes a well of at least 0.38 eV, so it is more than one step, and only one of its tops was climbed. In HSE06 the path dips at least 0.27 eV under its start on that side of the top, so the barrier from that dip is higher. The two paths differ in whether In46–O117 changes, so some of the functionals' spread may come from that.", "HSE06": 1.15, "HISS": 1.39, "r²SCAN": 1.02, "r²SCAN+rVV10": 1.01, "RPBE": 0.86}, {"member": "a proton that strips its H", "note": "The step is H in the O vacancy + H on a nearby anion → the vacancy + H₂, in a cell of charge +2. In r²SCAN another route's start, with the reactants placed otherwise, lies 0.09 eV under this one's, so the barrier from there is that much higher. The two paths differ in whether Al156–O206 changes, so some of the functionals' spread may come from that.", "HSE06": 0.44, "HISS": 0.55, "r²SCAN": 0.4}], "agreement": {"margin": 0.05, "all methods": {"on_each_member's_sign": {"agree": 3, "disagree": 0}, "on_each_pair's_order": {"agree": 2, "disagree": 0, "too_close_to_tell": 1}}, "HISS against HSE06": {"on_each_member's_sign": {"agree": 3, "disagree": 0}, "on_each_pair's_order": {"agree": 2, "disagree": 0, "too_close_to_tell": 1}, "mean_difference": 0.11, "mean_absolute_difference_as_percent_of_the_mean_size": 17.4, "mean_absolute_difference_in_changes_between_members_as_percent_of_their_mean_size": 36.6}, "r²SCAN against HSE06": {"on_each_member's_sign": {"agree": 3, "disagree": 0}, "on_each_pair's_order": {"agree": 3, "disagree": 0}, "mean_difference": -0.0767, "mean_absolute_difference_as_percent_of_the_mean_size": 10.8, "mean_absolute_difference_in_changes_between_members_as_percent_of_their_mean_size": 12.7}}}, {"quantity": "the reaction energy, in eV", "methods_and_checks": ["Plane-wave PAW DFT, with waves that fade out about a cutoff of 510 eV and end at 561, the one k-point (¼, ¼, ¼) and 0.01 eV of Gaussian smearing. A learned potential proposed each route, and r²SCAN and HSE06 each relaxed its ends and its elastic band, unless a member's note says otherwise. The other hybrids are single points on HSE06's path, and the other functionals on r²SCAN's. Each member has its own lowest route, so the partner atoms can differ, as well as what the series changes. A route has a start and an end. Each is this route's own local minimum, with the reactants or the products side by side, and their lowest form can lie well under it. Against 10 measured activation energies of H₂'s reaction with dangling bonds and of the H's loss, with zero-point terms, HSE06 was 0.35 eV off on average (16% of their size). That missed our marks, but beat predicting no change between like cases. The others' mean misses were: HISS 0.36 eV (17%), r²SCAN 0.39 eV (18%). At the Si and Ge of a channel, its barriers counted from H₂ in the gas were on average 0.33 eV too low (21%), and its energies to free an H atom 0.48 eV too high (18%). Some of the measured barriers count from H₂ dissolved in the oxide, which could move that first error by 0.1 eV (6%) either way. Those are all in Si, SiGe, SiC or SiO₂, and no other material's, passivant's or step's energy was checked. On amorphous Al₂O₃ on bixbyite In₂O₃(001): The disorder of so small a cell leaves a built-in field of about 0.5 V/nm in the film, in HSE06, which shifts its levels with depth."], "members": [{"member": "H that leaves", "note": "The step is H in the O vacancy → the vacancy + H on a nearby anion, in a cell of charge +1. In HSE06 and r²SCAN an atom over 5 Å away moves by over 0.4 Å between the ends, so the energies may include a change in the stack itself. The two paths differ in whether In48–O206, O114–Al143, In3–O212 and Al133–O230 change, so some of the functionals' spread may come from that.", "HSE06": 0.92, "HISS": 0.98, "r²SCAN": 1.12}, {"member": "a proton that strips its H", "note": "The step is H in the O vacancy + H on a nearby anion → the vacancy + H₂, in a cell of charge +2. In r²SCAN another route's start, with the reactants placed otherwise, lies 0.09 eV under this one's, so the barrier from there is that much higher. The two paths differ in whether Al156–O206 changes, so some of the functionals' spread may come from that.", "HSE06": 0.33, "HISS": 0.27, "r²SCAN": 0.23}], "agreement": {"margin": 0.05, "all methods": {"on_each_member's_sign": {"agree": 2, "disagree": 0}, "on_each_pair's_order": {"agree": 1, "disagree": 0}}, "HISS against HSE06": {"on_each_member's_sign": {"agree": 2, "disagree": 0}, "on_each_pair's_order": {"agree": 1, "disagree": 0}, "mean_difference": 0.0, "mean_absolute_difference_as_percent_of_the_mean_size": 9.6, "mean_absolute_difference_in_changes_between_members_as_percent_of_their_mean_size": 20.3}, "r²SCAN against HSE06": {"on_each_member's_sign": {"agree": 2, "disagree": 0}, "on_each_pair's_order": {"agree": 1, "disagree": 0}, "mean_difference": 0.05, "mean_absolute_difference_as_percent_of_the_mean_size": 24.0, "mean_absolute_difference_in_changes_between_members_as_percent_of_their_mean_size": 50.8}}}]}